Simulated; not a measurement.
{"fragment": "CO", "formula": "CO", "face": "TiN(100)", "about": "Part of a network of reactions for the thermal atomic layer deposition of TiN on itself. The slab was cut from the crystal at rev-vdW-DF2's lattice (a = 4.230 Å), and is 6.4 Å thick, with its lowest 50% of atoms held and N and Ti outermost. In rev-vdW-DF2 it had the lowest surface energy of 6 endings with the film's own formula, of 6 low-index faces that aren't polar, each in its smallest cell. In rev-vdW-DF2's tests of this slab with Cl, CO and an adatom, a finer k-mesh than the energies' moved an energy of adsorption by up to 0.03 eV (1.4%), a wider cell (where the site was the same) by 0.010 eV (0.5%), and more held layers by 0.12 eV (6.2%), where the percentages are of those energies' mean size. Its low work function can bring the program's warning of density in the vacuum, but 7.5 Å more vacuum moved the energies of NH₃, NH₂ and Br by under 0.001 eV (0.1% of their binding). Vibrations are taken on a rigid slab, so by the reduced mass the stretch of a bond to one of its N, other than H's, can be a quarter or more too low.", "method": "Plane-wave PAW DFT. rev-vdW-DF2 made the structures and vibrations, from starts that learned potentials proposed, and r²SCAN+rVV10, optB88-vdW and RPBE are single points on those structures. optB88-vdW is close kin to rev-vdW-DF2, so their agreement shows little, and RPBE has no dispersion, so it binds large fragments too weakly. A star marks what is adsorbed. Each fragment is alone in its cell on a clean face, where a film that grows is crowded and rough. Energies are electronic, with no zero-point energy unless they say so. The slab is Ti48N48, with its lowest 48 atoms held, in a cell of 1.07 nm² by 22.5 Å, with a dipole correction. Its k-mesh is 2×2 shifted for structures and 3×3 for energies, which are extrapolated from a Gaussian smearing of 0.2 eV. Each energy had a search for lower electronic states. rev-vdW-DF2's also tested for a magnet, and the other methods have spin only where it found one. Free molecules and solids were relaxed in rev-vdW-DF2 too, in cells and meshes of their own, and each method has one cutoff for them and the slab. Atoms count as bonded within 1.22 times the sum of their covalent radii plus 0.1 Å, and hollows of different stacking aren't told apart. Wavenumbers are with the slab held still, so by the reduced mass the stretch of a bond to one of its atoms is too low, by up to about half where that atom is much the lighter.", "search": "The learned potential PET-MAD relaxed 40 starts, which were made by docking it at random sites. It then tried 16 changes to the lowest. Another learned potential relaxed 48 more starts. DFT relaxed 2 of the proposed structures.", "known_errors": ["Against 9 binding energies of H, O and small molecules on Ru, Rh and Ir, derived from measurements, the mean absolute error was 0.33 eV (29% of the mean size) in rev-vdW-DF2, 0.49 (43%) in r²SCAN+rVV10, 0.33 (29%) in optB88-vdW and 0.29 (25%) in RPBE. In rev-vdW-DF2, all of them were too strong. RPBE's error is mostly that of NH₃ and two alkanes, which it binds too weakly or not at all. In rev-vdW-DF2, 7 differences between them of over 0.2 eV (0.61 on average) were 25% off, and 100% had the right sign. So rev-vdW-DF2 missed our pass mark (0.2 eV and 25%, with differences under 50% off and 85% right in sign). Trends between faces are barely tested. No measured case had a halogen, a precursor or a large ligand, or was on Mo or a compound.", "A random 75 early fragments were searched again, about three times as hard and from another seed. In rev-vdW-DF2 that found a state over 0.1 eV lower (3% of a mean formation energy) in 6 of them, by at most 0.8 eV. The larger ones among them had had about 50 to 65 starts on PET-MAD, where later ones have 112."], "adsorption_energy_eV": {"reaction": "CO(g) → CO*", "rev-vdW-DF2": -0.85, "r²SCAN+rVV10": -0.94, "optB88-vdW": -0.89, "RPBE": -0.49, "range": "0.45 eV, 57% of their mean size (0.09 eV without RPBE)", "signs": "agree"}, "formation_energy_eV": {"reaction": "CH4(g) + H2O(g) → CO* + 3 H2(g)", "rev-vdW-DF2": 1.9, "r²SCAN+rVV10": 2.13, "optB88-vdW": 1.74, "RPBE": 2.23, "range": "0.49 eV, 24% of their mean size (0.39 eV without RPBE)", "signs": "agree"}, "desorption": {"about": "Whole, by detailed balance with an ideal gas, assuming that every collision sticks with no barrier, on 15 sites a nm². It may react sooner. The adsorbate's atoms vibrate harmonically on a rigid slab, with imaginary modes and those under 50 cm⁻¹ raised to that, which understates the entropy of what is loosely bound.", "°C": [200, 300, 400], "rev-vdW-DF2_zero_point_change_on_adsorbing_eV": 0.06, "free_energy_of_adsorption_at_10_Pa_eV": {"rev-vdW-DF2": [0.26, 0.48, 0.69], "r²SCAN+rVV10": [0.17, 0.39, 0.61], "optB88-vdW": [0.22, 0.44, 0.66], "RPBE": [0.62, 0.84, 1.06]}, "log10_rate_constant_per_s": {"rev-vdW-DF2": [6.9, 8.3, 9.3], "r²SCAN+rVV10": [6.0, 7.6, 8.7], "optB88-vdW": [6.5, 8.0, 9.0], "RPBE": [10.8, 11.5, 12.0], "range": [4.8, 3.9, 3.3], "range_without_RPBE": [0.9, 0.7, 0.6]}}, "in_rev-vdW-DF2": {"bonded": "C to 1 Ti", "bonds_to_the_slab_Å": {"C1–Ti(s)": [2.14]}, "own_bonds_Å": {"C1–O2": 1.15}, "bader_charge_e": -0.27, "bader_charges_e": {"C1": 0.85, "O2": -1.12}, "work_function_eV": {"clean": 3.17, "with_it": 3.45}, "d_band_centre_of_the_bonded_atoms_when_clean_eV": 0.79, "largest_move_of_a_slab_atom_Å": 0.12, "wavenumbers_cm-1": "36 39 269 356 358 1961", "poses_and_their_eV_above_it_on_the_structures_mesh": [["C to 1 Ti", 0.0], ["O to 1 Ti", 0.66]], "structure_Å": "C1 0.00 0.00 2.11; O2 0.00 0.02 3.26; Ti(s) 0.00 -0.02 -0.03"}, "run_times": ["a search for a fragment's poses with the learned potential PET-MAD (98 atoms): 362 s on 16 vCPUs (Intel Xeon).", "relaxations with a learned potential, and not DFT (98 atoms): 9 s on one shared H100.", "rev-vdW-DF2 relaxation of a slab, 3 runs (96 to 98 atoms): 55 to 128 s each on 16 vCPUs (AMD EPYC, Intel Xeon).", "rev-vdW-DF2 single point on a slab, with a search for lower electronic states, 3 runs (96 to 98 atoms): 50 to 1,112 s each on 16 vCPUs (AMD EPYC, Intel Xeon).", "r²SCAN+rVV10 single point on a slab, with a search for lower electronic states, 2 runs (96 to 98 atoms): 122 to 131 s each on 16 vCPUs (AMD EPYC).", "optB88-vdW single point on a slab, with a search for lower electronic states, 2 runs (96 to 98 atoms): 63 to 105 s each on 16 vCPUs (AMD EPYC, Intel Xeon).", "RPBE single point on a slab, with a search for lower electronic states, 2 runs (96 to 98 atoms): 47 to 49 s each on 16 vCPUs (AMD EPYC, Intel Xeon).", "rev-vdW-DF2 force constants of an adsorbate by finite differences in the DFT code (98 atoms): 200 s on 16 vCPUs (AMD EPYC)."]}